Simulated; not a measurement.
{"formula": "NH4LiBeF4", "space_group": "Pna2_1", "property": "relaxed structure and formation energy", "method": {"name": "r²SCAN", "program": "dft", "known_error": "On oxides and halides in our tests, it missed measured formation enthalpies by 0.07 eV per atom and volumes by 1% on average. Its competing phases and elements may have used one too. Put on one zero, their energies agreed within 0.13 meV per atom in nine of ten, but about one magnetic run in fifty ended in another state."}, "notes": ["The hull is built from a list of measured and predicted phases of these elements, in the same method. Most of those were relaxed by a learned potential and then loosely by DFT, which in a few left the potential's cell as it was.", "The formation energy leaves out zero-point energy, which matters with so much hydrogen, and in our tests those of compounds rich in N–H bonds lay 0.06 to 0.19 eV per atom below their measured enthalpies.", "A label such as H1 counts that element's sites, in the structure's order.", "The gap in r²SCAN is typically 20 to 30% too narrow, by our tests."], "structure": {"cell": {"a": 8.693, "b": 8.954, "c": 5.108}, "sites": [["Li", "4a", 0.1906, 0.0856, 0], ["Be", "4a", 0.201, 0.9148, 0.5002], ["N", "4a", 0.0029, 0.7338, 0.0108], ["H", "4a", 0.002, 0.2321, 0.3202], ["H", "4a", 0.0103, 0.8254, 0.1298], ["H", "4a", 0.0953, 0.3245, 0.559], ["H", "4a", 0.0988, 0.6681, 0.0414], ["F", "4a", 0.0218, 0.909, 0.4978], ["F", "4a", 0.2395, 0.2698, 0.1224], ["F", "4a", 0.2421, 0.4322, 0.7123], ["F", "4a", 0.2454, 0.5529, 0.1609]], "relaxed_in": "r²SCAN", "before_relaxation": {"source": "a calculated one from the Materials Cloud three-dimensional crystals database, as copied in the data set Massive Atomic Diversity", "space_group": "Pna2_1", "cell": {"a": 8.736, "b": 9.118, "c": 5.074}, "sites": [["Li", "4a", 0.1859, 0.0872, 0], ["Be", "4a", 0.2044, 0.9135, 0.4968], ["N", "4a", 0.0048, 0.7233, 0.0256], ["H", "4a", 0.0024, 0.2383, 0.3345], ["H", "4a", 0.0129, 0.8105, 0.1568], ["H", "4a", 0.094, 0.3367, 0.5729], ["H", "4a", 0.1023, 0.6574, 0.0503], ["F", "4a", 0.0259, 0.9012, 0.4894], ["F", "4a", 0.2309, 0.2716, 0.1158], ["F", "4a", 0.2386, 0.4354, 0.7059], ["F", "4a", 0.2469, 0.5514, 0.1592]]}}, "values": {"formation_energy_eV_per_atom": -2.069, "energy_above_hull_meV_per_atom": 0, "cohesive_energy_eV_per_atom": 4.16, "band_gap_eV": 7.65, "gap_is_direct": true, "least_direct_gap_eV": 7.65, "density_g_per_cm3": 1.84, "volume_Å3_per_atom": 9.04, "magnetic_order": "none", "dimensions_of_bonding": 3, "is_polar": true, "nearest_neighbours_Å": {"N–H": 1.02, "Be–F": 1.53, "Li–F": 1.81}, "neighbours": {"Li": "4 F (1 at 1.81, 1 at 1.84 and 2 at 1.85 Å) [LiF₄ tetrahedron, angles 102 to 114°]", "Be": "4 F (1 at 1.53 and 3 at 1.56 Å) [BeF₄ tetrahedron]", "N": "4 H (2 at 1.02 and 2 at 1.03 Å)", "H1 and H2": "1 N at 1.02 Å, facing 1 F at 2.03 to 2.09 Å (N–H···F 148 to 158°)", "H3": "1 N at 1.03 Å, facing 1 F at 1.78 Å (N–H···F 167°)", "H4": "1 N at 1.03 Å, facing 1 F at 1.75 Å (N–H···F 168°)", "F1, F2, F3 and F4": "1 Be at 1.53 to 1.56 Å and 1 Li at 1.81 to 1.85 Å"}, "shortest_distances_of_other_pairs_Å": {"Li–Be": 2.98}, "lowest_mixture_of_other_formulas": [{"formula": "NH4BeF3", "space_group": "P2_1/c", "share_of_atoms": 0.818, "formation_energy_eV_per_atom": -1.821, "structure_is_from": "Alexandria"}, {"formula": "LiF", "space_group": "Fm-3m", "share_of_atoms": 0.182, "formation_energy_eV_per_atom": -3.171, "structure_is_from": "the Materials Project"}], "energy_above_that_mixture_meV_per_atom": -3}, "measured": ["Measured on LiBeH4NF4 (Pca21): volume 9.35 Å³/atom (diffraction)."], "notes_on_the_results": {"notes": ["DFT reaches this structure both by itself and after a learned potential has taken the relaxation's first steps. No distortion of lower symmetry was looked for, except any that an order of spins or orbitals brings, so the crystal may be unstable against one.", "Through its 4 F, Li shares corners with 4 Be. Through its 4 F, Be shares corners with 4 Li. That count leaves out N.", "The formation energy is relative to bcc Li, hcp Be, N₂ molecules, H₂ molecules and F₂ molecules.", "Another structure of this formula, one from the Materials Project in space group Pca2_1, lies 22 meV per atom above the crystal.", "No moments survive from a start with parallel spins.", "The band gap is direct, at Γ."]}, "run_times": {"relaxation_and_ground_state": ["The learned potential PET-MAD, first guess at the structure, which DFT may not use (44 atoms): 19 s on 4 vCPUs (Intel Xeon).", "r²SCAN single point, 2 runs (44 atoms, 24 k-points, spin-polarised): 11 to 14 s each on 16 vCPUs (AMD EPYC).", "r²SCAN relaxation, 4 runs (44 atoms): from 12 s (16 k-points, 6 steps) to 18 s (24 k-points, 7 steps) on 16 vCPUs (AMD EPYC), summing to 60 s.", "r²SCAN single point with band energies, 2 runs (44 atoms, 24 k-points): 11 s (bands at 10 k-points) and 17 s (bands at 35 k-points) on 16 vCPUs (AMD EPYC).", "Together these used 31 vCPU-minutes."]}}